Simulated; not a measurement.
{"formula": "Bi3O4Cl", "space_group": "C2/c", "property": "the band gap in LAK, TASK, mTASK or HLE17, semilocal stand-ins for a hybrid", "method": {"name": "a meta-GGA made for gaps, starting from the crystal as relaxed in r²SCAN", "program": "VASP 6.6.1", "settings": {"functional": "HLE17"}, "run_in": "HLE17", "in_general": "Each meta-GGA is self-consistent on the ground state's structure and magnetic order, without spin–orbit coupling. Against measured gaps, our mean signed errors for s–p semiconductors and for insulators over 4.5 eV were: TASK +0.1 and −0.5 eV, mTASK +0.4 and +0.5, LAK −0.2 and −2.4, HLE17 −0.3 and −1.7, and r²SCAN −0.6 and −2.5. All were low for oxides with empty d shells, and TASK averaged −0.7 in oxides and fluorides. VASP gives the levels, and our own scripts find the band edges. Any check in GPAW calls Libxc through a wrapper of our own for LAK and HLE17, and makes some of its PAW files afresh.", "caveats": ["HLE17's authors scaled its exchange and correlation empirically, partly to match semiconductors' measured band gaps, and this crystal may have been among those used."]}, "values": {"band_gap_in_HLE17_in_eV": 3.27, "excess_of_the_least_direct_gap_over_the_band_gap_in_HLE17_in_eV": 0.11}, "structure": {"cell": {"a": 19.452, "b": 5.692, "c": 5.73, "beta": 105.69}, "sites": [["Bi", "4e", 0, 0.704, 0.25], ["Bi", "8f", 0.1455, 0.2051, 0.4365], ["O", "8f", 0.0648, 0.4312, 0.4829], ["O", "8f", 0.0927, 0.039, 0.1082], ["Cl", "4c", 0.25, 0.25, 0]], "relaxed_in": "r²SCAN", "starting_structure": "a measured one from the Crystallography Open Database"}, "notes_on_the_results": {"notes": ["Band gap in HLE17, by VASP, on the structure that r²SCAN gave: 3.27 eV, indirect, from the zone-boundary point k = (0.5, 0.5, 0) to the zone-boundary point k = (1, 0, 0). The least direct gap is 3.38 eV, at the zone-boundary point k = (1, 0, 0). Here k is in the reciprocal axes of the conventional cell.", "Band gap in r²SCAN itself, by our DFT code in the ground state: 3.00 eV, indirect, from the zone-boundary point k = (0.5, 0.5, 0) to the zone-boundary point k = (1, 0, 0)."]}, "run_times": {"this_calculation": ["VASP, HLE17 ground state and band-edge search (16 atoms, 36 k-points): 13 min on 16 vCPUs (AMD EPYC)."]}}